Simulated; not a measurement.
{"formula": "RbTiSe2S", "space_group": "P-1", "property": "refractive index and optical absorption", "method": {"name": "r²SCAN+rVV10 by independent particles, moved to HSE06's gap, without excitons, local fields, phonons or spin–orbit coupling", "program": "dft", "known_error": "In our tests on 54 crystals with direct gaps over 1.2 eV, it missed the refractive index measured below the gap by 3% on average, while Abbe numbers were about a quarter too high, and absorption near the edge was often only half the measured."}, "notes": ["The onsets share the error of HSE06's gap. In our tests on 150 semiconductors to which it gave 1 to 4 eV, HSE06 missed the measured gap by 0.3 eV on average, and was up to about 1 eV too narrow in ionic ones.", "Coordinates of k are in the reciprocal axes of the conventional cell."], "caution": "The crystal's structure or ground state is in some doubt; see the notes after the results.", "structure": {"cell": {"a": 6.408, "b": 6.434, "c": 7.959, "alpha": 92.83, "beta": 113.67, "gamma": 110.42}, "sites": [["Rb", "2i", 0.2395, 0.1641, 0.3915], ["Ti", "2i", 0.2178, 0.5121, 0.9357], ["Se", "2i", 0.1992, 0.6195, 0.6293], ["Se", "2i", 0.3354, 0.1966, 0.9702], ["S", "2i", 0.2168, 0.6653, 0.2057]], "relaxed_in": "r²SCAN+rVV10", "starting_structure": "a guess, made by putting other elements into another crystal's structure, and relaxing or resizing it with learned potentials"}, "values": {"refractive_index_at_long_wavelengths": 2.64, "electronic_permittivity": 7.06, "refractive_index_at_589_nm": 3.3, "refractive_index_at_589_nm_by_polarisation": {"nearly perpendicular to the ac plane": 2.57, "along c": 3.07, "at 23° from a": 4.25}, "birefringence_at_long_wavelengths": 0.621, "birefringence_at_589_nm": 1.679, "abbe_number": null, "onset_of_direct_absorption_at_1_per_μm_eV": 1.79, "onset_above_band_gap_eV": 0.45, "onset_of_direct_absorption_at_10_per_μm_eV": 2.17, "direct_absorption_at_589_nm_per_μm": 8.1, "efficiency_of_an_ideal_solar_cell_0.5_μm_thick_by_direct_absorption_percent": 22.9}, "ground_state": {"method": "r²SCAN+rVV10", "program": "dft", "energy_above_hull_meV_per_atom": 14, "magnetic_order": "none"}, "notes_on_the_results": {"notes": ["Every transition is moved up by 0.61 eV, which makes the least direct gap 1.39 eV, as in HSE06. The band gap in HSE06 is 1.34 eV, and without phonons nothing is absorbed between the two.", "The transition across r²SCAN+rVV10's least direct gap, at the zone-boundary point k = (0.5, −0.5, 0), is weak: its Kane energy 2|p|²/m is 0.08 eV, as a mean over polarisations. The first transition at that point whose mean Kane energy is 1 eV or more lies 1.07 eV higher.", "Direct absorption that is under 1 per μm, but can still matter in a thick piece, begins at the least direct gap of 1.39 eV.", "Some polarisation reaches 1 per μm at 1.43 eV, and at 1.89 eV all of them do, a spread of 0.46 eV. The first polarisation lies at 41° from c and the last at 31° from c, 70° apart. In between, the strongest absorption falls back to 0.76 per μm, at 1.72 eV.", "Up to 8 eV, the mean ε₂, smoothed by 0.1 eV, has peaks of 6.5 at 2.9 eV, 6.9 at 4.1 eV and 7.0 at 4.6 eV.", "Light of 589 nm lies above the direct gap, so the index there is the real part of a complex one, which we haven't tested and which can change fast with the wavelength. The mean index doesn't rise from 656 nm to 486, where it is 3.25 and 3.07, so it has no Abbe number.", "The mean indices, the absorption, its onsets and the efficiency are from n and k averaged over the three principal polarisations, whose permittivities are the eigenvalues of the complex tensor. The electronic permittivity is the mean of those eigenvalues in the static limit, and so needn't be the mean index squared. At 589 nm the three polarisations have indices of 2.59, 3.06 and 4.24, and coefficients 4πk/λ of 3.8, 3.1 and 17 per μm. The principal polarisations aren't all linear here, so their indices differ from those of linear ones, which give the birefringence. The onsets that are given for single polarisations are for linear ones, which needn't be these. Where the polarisations differ much, a real film or powder can be far from their mean, depending on its grains' size and orientation.", "Sunlight (AM1.5G) offers 35.1 mA/cm² above the band gap of 1.34 eV, of which a film 500 nm thick on a mirror, with no reflection at its front, absorbs 24.2 by direct transitions. With only the radiative loss of a perfect absorber with that gap, a film's efficiency would be 22.9%.", "The remaining notes are on the crystal's structure and ground state.", "The crystal's relaxation moved far from the starting structure.", "At its size, the gap in r²SCAN+rVV10 is typically 20 to 40% too narrow, by our tests, and can be under half the real one."]}, "run_times": {"this_property": ["HSE06 single point with band energies (10 atoms, 60 k-points, bands at 6 k-points): 18 s on 16 vCPUs (AMD EPYC).", "r²SCAN+rVV10 single point with independent-particle optics (10 atoms, 144 k-points, 72-point k-mesh for the optics, 119 bands, k·p interpolation between the k-points): 41 s on 16 vCPUs (Intel Xeon).", "r²SCAN+rVV10 single point with independent-particle optics (10 atoms, 144 k-points, 1 k-point for the optics, 26 empty bands): 24 s on 16 vCPUs (Intel Xeon).", "Together these used 22 vCPU-minutes."]}}